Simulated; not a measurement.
{"formula": "Sr2Mg16In", "space_group": "R3m", "property": "orbital make-up of the electronic states", "method": {"name": "r²SCAN, with Löwdin's projections of the states", "program": "our DFT code", "known_error": "In our tests on 61 crystals, our DFT code and VASP agreed within 0.05 eV on a centre and 1 point on a share nine times in ten, but another choice of orbitals often changes a share by 10 to 60% of itself, and typically moves a centre by 0.1 eV, or by 0.3 for an early metal's d and 0.7 for a metal's p."}, "notes": ["Our DFT code projects the states on free atoms' orbitals, made orthogonal by Löwdin's method, and our own script averages over energy, so counts and shares are approximate.", "A shell's centre is the mean energy of the middle 80% of its filled states, over all its element's atoms, and its marks are the means around their 10% and 90% points. Its count includes its share of the bonds, so a formally empty shell has one too.", "Energies are from the Fermi level, and states are counted down to −17 eV. A shell may have gaps between its marks, so its centre is a mean and needn't be a level. Weight in a distant band can pull a mark far out, and the centre too.", "Densities of states are of both spins, and are converged to about 5%, except beside narrow peaks and in dips. Those at the Fermi level are averaged over about 0.1 eV, so beside a steep edge they take in its tail.", "The empty d shell of Sr is projected on for the shares, and not for the counts.", "The d shell of Sr is wide enough to take in part of the neighbours' states, so its weight at the Fermi level can be too high.", "These states are calculated without spin–orbit coupling, which would split In 5p."], "caution": "Some of these results are doubtful; see the notes after them.", "values": {"filled_shells": {"In 5s": {"electrons_per_atom": 1.7, "centre_eV": -5.4, "lower_mark_eV": -7.1, "upper_mark_eV": -2.2}, "In 5p": {"electrons_per_atom": 3.7, "centre_eV": -2.16, "lower_mark_eV": -4.9, "upper_mark_eV": -0.5}}, "states_at_the_fermi_level_per_eV_per_atom": 0.42, "mean_states_per_eV_per_atom_in_ranges_from_the_fermi_level": {"−1.5 to 0 eV": 0.47, "−0.3 to 0 eV": 0.49, "0 to 0.3 eV": 0.35, "0 to 1.5 eV": 0.4}, "shares_at_the_fermi_level_percent": {"Sr 4d": 25, "In 5p": 7, "In 5s": 1, "the rest": 67}, "states_at_the_fermi_level_per_eV_per_atom_of_its_element": {"Sr 4d": 1.01, "In 5s": 0.05, "In 5p": 0.57}}, "structure": {"cell": {"a": 10.454, "c": 15.398}, "sites": [["Sr", "3a", 0, 0, 0], ["Sr", "3a", 0, 0, 0.3307], ["Mg", "3a", 0, 0, 0.574], ["Mg", "9b", 0.1659, 0.8341, 0.1528], ["Mg", "9b", 0.1666, 0.8334, 0.4989], ["Mg", "9b", 0.168, 0.832, 0.8441], ["Mg", "18c", 0, 0.2969, 0.6653], ["In", "3a", 0, 0, 0.7683]], "relaxed_in": "r²SCAN", "starting_structure": "a calculated one from the Alexandria database"}, "ground_state": {"method": "r²SCAN", "program": "our DFT code", "energy_above_hull_meV_per_atom": 12, "magnetic_order": "none"}, "notes_on_the_results": {"notes": ["Within 1.5 eV of the Fermi level the density of states, per eV and atom and averaged over about 0.1 eV, is highest (0.64) at the upper end of that range. Within 1.5 eV of the Fermi level it is lowest (0.29) at +0.25 eV.", "The rest of the states lies in shells that aren't named, such as most elements' outer s, or in no orbital, as between the atoms. At the Fermi level it is so large that the named shells are a poor description. Most metals' empty p shells aren't projected on, so their neighbours' counts and shares take in part of that weight."]}, "run_times": {"this_property": ["Our DFT code, r²SCAN single point with density of states, 2 runs (19 atoms, 5×5×5 k-mesh, 9×9×9 k-mesh for the density of states): 59 to 69 s each on 16 vCPUs (AMD EPYC).", "Of these, the runs added for the analysis of the shells (methods run: r²SCAN) used 18 vCPU-minutes.", "Of these, the runs added for the analysis of the Fermi level (methods run: r²SCAN) used 16 vCPU-minutes.", "A calculation may also rest on runs that weren't added for it."]}}